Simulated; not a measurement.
{"formula": "MgSb2H2F14", "space_group": "Pnma", "property": "refractive index and optical absorption", "method": {"name": "r²SCAN by independent particles, moved to HSE06's gap, without excitons, local fields, phonons or spin–orbit coupling", "program": "dft", "known_error": "In our tests on 54 crystals with direct gaps over 1.2 eV, it missed the refractive index measured below the gap by 3% on average, while Abbe numbers were about a quarter too high, and absorption near the edge was often only half the measured."}, "notes": ["If p, d or f levels of Sb form a band edge, spin–orbit coupling mixes them, which can brighten a weak or forbidden transition, though not one that parity forbids.", "The onsets rest on HSE06's gap, which is too narrow in such halides, and leave out excitons, which lower a real edge and so take back part of that error. In our tests on five, that gap lay from 1.5 eV under the measured edge of absorption to 0.3 above it.", "The remaining notes are on the crystal's structure and ground state.", "The gap of a halide in r²SCAN is typically 25 to 35% too narrow, by our tests."], "values": {"refractive_index_at_long_wavelengths": 1.38, "electronic_permittivity": 1.89, "refractive_index_at_589_nm": 1.38, "birefringence_at_long_wavelengths": 0.003, "birefringence_at_589_nm": 0.003, "abbe_number": 89, "onset_of_direct_absorption_at_1_per_μm_eV": 7.74, "onset_above_band_gap_eV": 0.44, "onset_of_direct_absorption_at_10_per_μm_eV": 8.27, "direct_absorption_at_589_nm_per_μm": 0, "efficiency_of_an_ideal_solar_cell_0.5_μm_thick_by_direct_absorption_percent": 0.0}, "structure": {"cell": {"a": 12.873, "b": 12.352, "c": 6.717}, "sites": [["Mg", "4c", 0.0912, 0.25, 0.2764], ["Sb", "4a", 0, 0, 0], ["Sb", "4c", 0.3318, 0.25, 0.9666], ["H", "8d", 0.0865, 0.0932, 0.5728], ["F", "4c", 0.2196, 0.25, 0.79], ["F", "4c", 0.2368, 0.25, 0.1927], ["F", "4c", 0.4388, 0.25, 0.7763], ["F", "4c", 0.4412, 0.25, 0.1687], ["F", "8d", 0.0257, 0.027, 0.7247], ["F", "8d", 0.0637, 0.1361, 0.0692], ["F", "8d", 0.1208, 0.1331, 0.4693], ["F", "8d", 0.1285, 0.5671, 0.0189], ["F", "8d", 0.1679, 0.5991, 0.4841]], "relaxed_in": "r²SCAN", "starting_structure": "a measured one from the Crystallography Open Database"}, "ground_state": {"method": "r²SCAN", "program": "dft", "energy_above_hull_meV_per_atom": 4, "magnetic_order": "none"}, "notes_on_the_results": {"notes": ["Every transition is moved up by 1.50 eV, which makes the least direct gap 7.30 eV, as in HSE06. That is also its band gap.", "The transition across r²SCAN's least direct gap, at Γ, is forbidden or nearly so: its Kane energy 2|p|²/m is under 0.01 eV. The first transition at that point whose mean Kane energy is 1 eV or more lies 0.46 eV higher.", "Direct absorption that is under 1 per μm, but can still matter in a thick piece, begins at the least direct gap of 7.30 eV.", "The polarisations' onsets lie close together: their spread, from where one reaches 1 per μm to where all do, is 0.04 eV.", "Up to 14 eV, the mean ε₂, smoothed by 0.1 eV, has peaks of 1.3 at 9.0 eV, 1.5 at 11.6 eV and 1.6 at 12.3 eV."]}, "run_times": {"this_property": ["HSE06 single point with band energies (76 atoms, 4 k-points, bands at 6 k-points): 46 s on 32 vCPUs (AMD EPYC).", "r²SCAN single point with independent-particle optics (76 atoms, 24 k-points, 12-point k-mesh for the optics, 522 bands, k·p interpolation between the k-points): 2.0 min on 16 vCPUs (AMD EPYC).", "r²SCAN single point with independent-particle optics (76 atoms, 24 k-points, 1 k-point for the optics, 155 empty bands): 74 s on 16 vCPUs (AMD EPYC).", "Together these used 76 vCPU-minutes."]}}